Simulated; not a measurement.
{"formula": "BaCaZnBi2", "space_group": "Cmc2_1", "property": "effective masses", "method": {"name": "r²SCAN+rVV10 without spin–orbit coupling or phonons, as the bare bands' conductivity masses, averaged over each edge's carriers at 300 K", "program": "The DFT code and BoltzTraP2 26.3.1", "known_error": "In our tests on two lead chalcogenides, of whose gaps spin–orbit coupling takes much, masses without it were about four times the measured ones or more."}, "notes": ["A carrier's mass is the harmonic mean over directions.", "The distance to the next band is the least at one k-point, among the states within 0.1 eV of the edge.", "Coordinates of k are in the reciprocal axes of the conventional cell.", "The remaining notes are on the crystal's structure and ground state.", "Without spin–orbit coupling, the gap in r²SCAN+rVV10 of a compound of Pb, Bi or Po can be far wider than the real one, as it is in PbTe and Bi₂Te₃.", "With spin–orbit coupling a gap in r²SCAN+rVV10 is usually too narrow, so it needn't be nearer the real one than the gap without."], "caution": "Some of these results are doubtful; see the notes after them.", "structure": {"cell": {"a": 4.746, "b": 18.498, "c": 7.447}, "sites": [["Ba", "4a", 0, 0.2022, 0], ["Ca", "4a", 0, 0.014, 0.284], ["Zn", "4a", 0, 0.4122, 0.1273], ["Bi", "4a", 0, 0.1582, 0.5231], ["Bi", "4a", 0, 0.4384, 0.5095]], "relaxed_in": "r²SCAN+rVV10", "starting_structure": "a calculated one from the Open Quantum Materials Database"}, "values": {"electron_mass_mₑ": 0.27, "electron_masses_by_direction_mₑ": {"along a": 0.12, "along c": 0.55, "along b": 0.93}, "electron_density_of_states_mass_mₑ": 0.38, "effective_density_of_conduction_states_at_300_K_per_cm3": 5.9e+18, "conduction_bottom_at": "zone-boundary point k = (0, 1, 0)", "distance_to_the_next_conduction_band_eV": 1.0, "hole_mass_mₑ": 0.29, "hole_masses_by_direction_mₑ": {"along c": 0.13, "along a": 0.64, "along b": 0.73}, "hole_density_of_states_mass_mₑ": 0.57, "effective_density_of_valence_states_at_300_K_per_cm3": 1.1e+19, "valence_top_at": "near k = (0, 0.17, 0)", "distance_to_the_next_valence_band_eV": 0.0}, "ground_state": {"method": "r²SCAN+rVV10", "program": "dft", "energy_above_hull_meV_per_atom": 0, "magnetic_order": "none"}, "notes_on_the_results": {"notes": ["Spin–orbit coupling, which is left out, takes much of HSE06's gap, so the real masses may be far from these, and even several times lighter.", "With spin–orbit coupling HSE06 leaves little or no gap, so the real crystal may be a semimetal without these band edges."]}, "run_times": {"this_property": ["r²SCAN+rVV10 single point with band energies, 6 runs (10 atoms, 80 k-points): from 13 s (bands at 40 k-points) to 39 s (bands at 320 k-points) on 16 vCPUs (AMD EPYC), summing to 2.6 min.", "r²SCAN+rVV10 single point with band energies (10 atoms, 80 k-points, bands at 1 k-point): 18 s on 4 vCPUs (AMD EPYC).", "BoltzTraP2, band interpolation and Boltzmann transport (10 atoms, 5 bands, 605 irreducible k-points): 14 s on 4 vCPUs (Intel Xeon).", "Together these used 44 vCPU-minutes."]}}